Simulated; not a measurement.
{"formula": "NiTi(PO4)2", "space_group": "P2_1/m", "property": "effective masses", "method": {"name": "r²SCAN+U without spin–orbit coupling or phonons, as the bare bands' conductivity masses, averaged over each edge's carriers at 300 K", "program": "The DFT code and BoltzTraP2 26.3.1"}, "notes": ["A carrier's mass is the harmonic mean over directions.", "The distance to the next band is the least at one k-point, among the states within 0.1 eV of the edge.", "The masses are averaged over magnetic domains.", "The moments are held in their order, which a real crystal may have lost at 300 K. Another order, even of nearly the same energy, can halve or double a heavy mass.", "Values are capped at 50 mₑ. A heavier mass is only rough, and the interpolation's noise can make it far too light.", "These masses can depend strongly on the U, and with the same U two codes differed by a quarter in one of our tests. Real carriers in such a crystal may hop as small polarons, which are left out.", "The remaining notes are on the crystal's structure and ground state.", "In our tests on oxides of divalent Mn or Ni, the gap in r²SCAN with a U was mostly too narrow, by up to 1.8 eV.", "r²SCAN+U can choose the wrong magnetic order, or give one to a crystal that really has none."], "caution": "Some of these results are doubtful; see the notes after them.", "structure": {"cell": {"a": 4.815, "b": 5.795, "c": 9.826, "beta": 91.04}, "sites": [["Ni", "2e", 0.0485, 0.25, 0.2726], ["Ti", "2e", 0.4592, 0.25, 0.7728], ["P", "2e", 0.5763, 0.25, 0.0951], ["P", "2e", 0.8798, 0.25, 0.5924], ["O", "2e", 0.1887, 0.25, 0.6323], ["O", "2e", 0.2674, 0.25, 0.1073], ["O", "2e", 0.6539, 0.25, 0.9435], ["O", "2e", 0.8362, 0.25, 0.4423], ["O", "4f", 0.2709, 0.5482, 0.3319], ["O", "4f", 0.2784, 0.5412, 0.8313]], "relaxed_in": "r²SCAN+U (U = 2.4 eV on Ni and 1.4 eV on Ti)", "starting_structure": "a calculated one from the Materials Project"}, "values": {"electron_mass_mₑ": 13, "electron_masses_by_direction_mₑ": {"along a": 9.2, "along b": 11, "normal to the ab plane": 30}, "electron_density_of_states_mass_mₑ": 14, "effective_density_of_conduction_states_at_300_K_per_cm3": 1.3e+21, "distance_to_the_next_conduction_band_of_its_spin_eV": 0.0, "hole_mass_mₑ": 8.6, "hole_masses_by_direction_mₑ": {"at 3° from a": 4.8, "along b": 8.3, "at 3° from the normal to the ab plane": "over 50"}, "hole_density_of_states_mass_mₑ": 7.8, "effective_density_of_valence_states_at_300_K_per_cm3": 5.5e+20, "distance_to_the_next_valence_band_of_its_spin_eV": 0.02}, "ground_state": {"method": "r²SCAN+U", "program": "dft", "energy_above_hull_meV_per_atom": 32, "magnetic_order": "antiferromagnetic"}, "notes_on_the_results": {"notes": ["Holes: 4.80 mₑ at 3° from a, 8.32 along b and 55 at 3° from the normal to the ab plane, with a harmonic mean of 8.65. Their density-of-states mass, with all bands and valleys, is 7.82 mₑ. At the edge's own wavevector, the next band of its spin lies 0.11 eV lower. Among the states within 0.1 eV of the edge, that vertical distance falls to about 0.02 eV.", "The magnetic cell is twice as large as the crystal's primitive cell. That folds the bands, so the next band can be the same one, brought from another wavevector.", "The remaining notes are on the crystal's structure and ground state.", "Another structure of this formula, one from the Materials Project in space group R3, lies 8 meV per atom below the crystal."], "on_the_method": {"known_error": "We have no test on magnets or on bands as narrow as its electrons' and holes', whose masses depend strongly on the functional and the U, and whose real carriers often hop as small polarons."}}, "run_times": {"this_property": ["r²SCAN+U single point with band energies, 9 runs (48 atoms, 72 k-points, spin-polarised): from 49 s (bands at 1 k-point) to 3.2 min (bands at 160 k-points) on 16 vCPUs, summing to 21 min.", "BoltzTraP2, band interpolation and Boltzmann transport (48 atoms, 40 bands, 488 irreducible k-points): 16 s on 4 vCPUs (AMD EPYC).", "Together these used 5.7 vCPU-hours."]}}